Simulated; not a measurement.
{"formula": "Sr2Ga5Al3", "space_group": "Ibam", "property": "optical response and colour of a metal", "method": {"name": "r²SCAN", "program": "dft", "known_error": "In our tests on 21 metals, its reflectance near 633 nm missed the measured one by 4 percentage points in the median, but by 19 to 28 in copper, TiN and AuAl₂, and in an earlier test by 38 in VN."}, "notes": ["The spectrum is that of independent particles, without local fields or spin–orbit coupling. The free electrons' damping isn't calculated, but taken as 0.1 eV. The transitions between bands are smeared by 0.1 eV, and their lifetimes, which would smooth peaks and dips, are left out.", "A reflectance is a flat surface's at normal incidence, and the colour is that of its mirror reflection in daylight. They and ε are means over polarisations. The film is free-standing and has that mean ε, and the sunlight is AM1.5G. The sphere is far smaller than the wavelength, and a value for a range is a mean over photon energy.", "The lowest plasmon is taken as the first energy at which ε₁ rises through zero with an ε₂ under 2, or under 5 if that zero is sharp. The strongest peak of energy loss can lie far higher. Over 8 eV ε₁ often grazes zero, so the plasmon can be many eV wide, and another zero could have counted. Its energy hasn't been tested against measurement."], "structure": {"cell": {"a": 10.807, "b": 12.568, "c": 6.264}, "sites": [["Sr", "8j", 0.2418, 0.1259, 0], ["Ga", "4a", 0, 0, 0.25], ["Ga", "8g", 0, 0.2624, 0.25], ["Ga", "8j", 0.1394, 0.3804, 0], ["Al", "4b", 0.5, 0, 0.25], ["Al", "8j", 0.1247, 0.8705, 0]], "relaxed_in": "r²SCAN", "starting_structure": "a calculated one from the Alexandria database"}, "values": {"unscreened_plasma_energy_of_free_electrons_eV": 4.26, "least_unscreened_plasma_energy_over_polarisations_eV": 2.32, "polarisation_of_plasmon_and_onset": "along b", "lowest_plasmon_eV": 12.94, "interband_onset_eV": null, "reflectance_percent": {"450 nm": 63, "550 nm": 58, "633 nm": 57, "650 nm": 57}, "permittivity_at_633_nm": {"ε1": 5.0, "ε2": 28}, "interband_ε2": {"0.5 eV": 45, "0.75 eV": 31, "1 eV": 20, "1.25 eV": 20, "1.5 eV": 24, "2 eV": 28, "3 eV": 23, "5 eV": 4.6}, "colour_CIELAB": {"L*": 81, "a*": 1, "b*": -4, "C*": 4}, "sunlight_absorbed_by_an_opaque_piece_percent": 39, "daylight_through_a_10_nm_film_percent": 15, "width_of_hyperbolic_range_eV": 0.18, "absorption_of_a_small_sphere_in_water_um2_per_um3": {"400 to 700 nm": 9.5, "700 to 1350 nm": 4.4}, "mean_interband_ε2_from_800_to_2500_nm": 26}, "ground_state": {"method": "r²SCAN", "program": "dft", "energy_above_hull_meV_per_atom": 26, "magnetic_order": "none"}, "notes_on_the_results": {"notes": ["The free electrons' plasma energy is 4.26 eV (2.3 along a, 5.0 along b and 4.9 along c). The plasmon is given for light polarised along b, where the crystal conducts best. That polarisation's ε₁ first rises through zero at 1.49 eV, but with an ε₂ of 21 that is too damped to count as a plasmon. The lowest zero that is sharp, or has little loss, is the plasmon at 12.94 eV.", "Up to 8 eV, the mean ε₂ of the transitions between bands has a local peak of 28 at 2.1 eV. For light polarised along b, the ε₂ of the transitions between bands is already over 1 at 0.3 eV, the lowest energy that is looked at, so no onset is given. A clear window, in which it stays under 1 just above the plasmon, is looked for only where the plasmon lies under 5 eV.", "The absorption of a small sphere of it in water has no strong, clear peak between 0.5 and 5 eV, but rises to 84 μm² per μm³ by 5 eV. The sphere's plasmon needs ε₁ near −3.5 and a small ε₂.", "From 0.75 eV to 0.93 eV the crystal is hyperbolic: ε₁ is negative for one polarisation and positive for another, and in both larger in size than ε₂. The loss matters least at 0.80 eV, where ε is 15 + 12i along a, −35 + 45i along b and −47 + 40i along c. Its lower end is set by the positive ε₁, and just beyond it ε is 13 + 14i along a. Its upper end is set by the negative ε₁, and just beyond it ε is −30 + 30i along c."]}, "run_times": {"this_property": ["r²SCAN single point with independent-particle optics (20 atoms, 144 k-points, 236 bands, k·p interpolation between the k-points): 95 s on 16 vCPUs (AMD EPYC)."]}}